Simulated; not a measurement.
{"formula": "MgPdAg2", "space_group": "P4/mmm", "property": "relaxed structure and formation energy", "method": {"name": "r²SCAN", "program": "dft", "known_error": "On alloys and other crystals with few anions or none in our tests, it missed measured formation enthalpies by 0.05 eV per atom and volumes by 1.5% on average. Its competing phases and elements may have used any of our builds. Put on one zero, their energies agreed within 0.13 meV per atom in nine of ten, but about one magnetic run in fifty ended in another state."}, "notes": ["A learned potential took the relaxation's first steps, and DFT finished it. No distortion of lower symmetry was looked for, except any that an order of spins or orbitals brings, so the crystal may be unstable against one.", "The hull is built from a list of measured and predicted phases of these elements, in the same method. Most of those were relaxed by a learned potential and then loosely by DFT, which in a few left the potential's cell as it was.", "In our tests the cohesive energies of 22 transition metals missed by 0.4 eV per atom on average, and a compound carries its elements' errors in proportion.", "The states at the Fermi level are averaged over about 0.1 eV.", "The formation energy is relative to hcp Mg, fcc Pd (ferromagnetic in r²SCAN, unlike the real metal; the moments lower that metal by about 10 meV per Pd atom) and fcc Ag."], "values": {"formation_energy_eV_per_atom": -0.318, "energy_above_hull_meV_per_atom": 41, "cohesive_energy_eV_per_atom": 3.21, "band_gap_eV": 0.0, "states_at_fermi_level_per_eV_per_atom": 0.24, "unenhanced_sommerfeld_coefficient_mJ_per_K2_per_mol_of_atoms": 0.56, "density_g_per_cm3": 8.75, "volume_Å3_per_atom": 16.43, "magnetic_order": "none", "dimensions_of_bonding": 3, "is_polar": false, "nearest_neighbours_Å": {"Ag–Ag": 2.81, "Mg–Pd": 2.81}, "neighbours": {"Mg": "4 Pd at 2.81 Å and 8 Ag at 2.88 Å [cuboctahedron]", "Pd": "4 Mg at 2.81 Å and 8 Ag at 2.88 Å [cuboctahedron]", "Ag": "4 Ag at 2.81 Å, 4 Mg at 2.88 Å and 4 Pd at 2.88 Å [cuboctahedron]"}, "shortest_distances_of_other_pairs_Å": {"Mg–Mg": 3.98, "Pd–Pd": 3.98}, "lowest_mixture_of_other_formulas": [{"formula": "MgPd", "space_group": "Pm-3m", "share_of_atoms": 0.5, "formation_energy_eV_per_atom": -0.717, "structure_is_from": "the Materials Project"}, {"formula": "Ag", "share_of_atoms": 0.5}], "energy_above_that_mixture_meV_per_atom": 41}, "structure": {"cell": {"a": 3.976, "c": 4.158}, "sites": [["Mg", "1a", 0, 0, 0], ["Pd", "1c", 0.5, 0.5, 0], ["Ag", "2e", 0, 0.5, 0.5]], "relaxed_in": "r²SCAN", "before_relaxation": {"source": "a calculated one from the Alexandria database", "space_group": "P4/mmm", "cell": {"a": 4.037, "c": 4.16}, "sites": [["Mg", "1a", 0, 0, 0], ["Pd", "1c", 0.5, 0.5, 0], ["Ag", "2e", 0, 0.5, 0.5]]}}, "notes_on_the_results": {"notes": ["Another structure of this formula, one built by analogy in space group Fm-3m, lies 86 meV per atom above the crystal.", "No lower state came from starting with parallel spins."]}, "run_times": {"relaxation_and_ground_state": ["The learned potential PET-MAD, first guess at the structure, which DFT may not use (4 atoms): 8 s on 4 vCPUs (AMD EPYC).", "r²SCAN single point, 4 runs (4 atoms): from 6 s (490 k-points, light settings) to 8 s (490 k-points, spin-polarised, light settings) on 4 vCPUs (AMD EPYC), summing to 28 s.", "r²SCAN relaxation (4 atoms, 588 k-points, 6 steps): 12 s on 4 vCPUs (AMD EPYC).", "r²SCAN relaxation (4 atoms, 3,136 k-points, 6 steps): 12 s on 16 vCPUs (AMD EPYC).", "r²SCAN single point with band energies (4 atoms, 686 k-points, bands at 292 k-points): 12 s on 4 vCPUs (AMD EPYC).", "Together these used 7.2 vCPU-minutes."]}}